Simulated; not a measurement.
{"formula": "CaGeTe2", "space_group": "Pm", "property": "piezoelectric response", "method": {"name": "r²SCAN+rVV10, from the Berry phases and stresses of strained cells, the Born charges and the vibrations at Γ, at 0 K, with the response to a field in r²SCAN", "program": "dft", "known_error": "In our tests of r²SCAN on three crystals like wurtzite, d₃₃ was 2 to 20% from the measured one, and a soft crystal's coefficients, or those whose electrons' and atoms' parts largely cancel, can be much further off."}, "notes": ["The coefficients are the independent ones of one domain, in Voigt's notation, with x along a and y in the plane of a and b. e is for a held strain, and d for a free crystal. Both change sign in the inverted crystal.", "The values leave out spin–orbit coupling.", "The remaining notes are on the crystal's structure and ground state.", "Without spin–orbit coupling, a narrow gap in r²SCAN+rVV10 of a compound of Sb, Te, Hg or Tl can be too wide as well as too narrow."], "caution": "Some of these results are doubtful; see the notes after them.", "structure": {"cell": {"a": 4.486, "b": 4.326, "c": 6.294, "beta": 92.11}, "sites": [["Ca", "1a", 0, 0, 0], ["Ge", "1b", 0.4257, 0.5, 0.5452], ["Te", "1a", 0.0147, 0, 0.5034], ["Te", "1b", 0.4964, 0.5, 0.988]], "relaxed_in": "r²SCAN+rVV10", "starting_structure": "a calculated one from the Alexandria database"}, "values": {"largest_longitudinal_e_C_per_m2": 1.17, "largest_longitudinal_d_pC_per_N": 24.8, "largest_shear_d_pC_per_N": 63.2, "size_of_hydrostatic_d_pC_per_N": 9.9, "largest_longitudinal_g_mV_m_per_N": 87.1, "largest_thickness_coupling_k2_percent": 6.7, "largest_shear_thickness_coupling_k2_percent": 11.3, "largest_clamped_film_e31f_C_per_m2": 1.05, "largest_harvesting_figure_GPa": 4.1, "e_C_per_m2": {"e11": -0.55, "e12": 0.2, "e13": -0.24, "e15": 0.0, "e24": 0.37, "e26": -1.35, "e31": 0.15, "e32": 0.3, "e33": 0.26, "e35": -0.04}, "d_pC_per_N": {"d11": -13.4, "d12": 8.5, "d13": -2.5, "d15": 0.5, "d24": 46.7, "d26": -42.6, "d31": 0.3, "d32": 3.5, "d33": 2.7, "d35": -3.9}, "elastic_constants_GPa": {"C11": 60.5, "C12": 33.2, "C13": 7.2, "C22": 78.3, "C23": 7.9, "C33": 84.3, "C44": 10.7, "C55": 10.3, "C66": 35.2, "C15": 1.2, "C25": 1.0, "C35": -0.6, "C46": 3.1}}, "ground_state": {"method": "r²SCAN+rVV10", "program": "dft", "energy_above_hull_meV_per_atom": 47, "magnetic_order": "none"}, "notes_on_the_results": {"notes": ["The longitudinal e is largest in size along (x, y, z) = (−0.61, 0.76, 0.22), at +1.17 C/m². Of that, −0.43 comes from the electrons with the atoms held, and +1.60 from the atoms' shifts, to which the vibration at 84 cm⁻¹ (65% Ge and 35% Te, by kinetic energy) gives +1.40.", "A plate's most nearly longitudinal thickness vibration has a coupling k² of up to 6.7%, with the plate's normal along (x, y, z) = (−0.57, −0.57, 0.59). Along it, the static permittivity with the cell held is 24.2, and the stiffness against stretching is 56 GPa. A shear thickness vibration's k² is up to 11.3%, with the normal along (x, y, z) = (0.14, 0.84, 0.52). Its motion is along (x, y, z) = (0.93, −0.21, −0.30), with an e of 1.03 C/m² in size and a stiffness at zero field of 25.9 GPa. The static permittivity along that normal is 36.4.", "In a film that its substrate holds in the plane, the transverse coefficient e₃₁,f, which is the charge on its faces for a stretch in the plane, is up to 1.05 C/m² in size, with the film's normal along (x, y, z) = (0.73, 0.68, 0.00). With that normal, e₃₁,f is +1.05 C/m² for a stretch along (x, y, z) = (−0.67, 0.72, 0.18), against −0.10 for one across that. Of the +1.05, −0.27 comes from the electrons with the atoms held, and +1.32 from the atoms' shifts, to which the vibration at 84 cm⁻¹ (65% Ge and 35% Te, by kinetic energy) gives +1.57. The harvesting figure e₃₁,f²/ε is up to 4.1 GPa, with the normal along (x, y, z) = (0.79, 0.62, 0.00), where e₃₁,f is 1.03 C/m² in size and the film's relative permittivity is 29.3.", "In size, the largest longitudinal d is 24.8 pC/N, along (x, y, z) = (−0.39, 0.79, 0.48). The largest voltage coefficient g of a plate with electrodes on its faces, which is d over the free crystal's permittivity, both along its normal, is 87.1 mV m/N, along (x, y, z) = (−0.99, 0.00, 0.13). The largest shear coefficient of any cut is 63.2 pC/N in size, with the field along b, and the shear in a plane that contains the field. The hydrostatic coefficient, which is the polarisation that an equal pressure on all sides gives, is 9.9 pC/N in size.", "A run warned that its k-mesh is coarse for the Berry phase, since the states at two neighbouring points overlap by only 0.67. So e and the figures that follow from it may be off, by an amount that we haven't tested."]}, "run_times": {"this_property": ["r²SCAN+rVV10 finite-difference Γ-point phonons with their ground state (4 atoms, 200 k-points): 23 s on 16 vCPUs (AMD EPYC).", "r²SCAN DFPT permittivity and Born charges with their ground state (4 atoms, 200 k-points, 1,144-point k-mesh for the density and further k-points of its own for the field's response): 8.7 min on 4 vCPUs (Intel Xeon Platinum 8375C).", "r²SCAN+rVV10 single point with Berry-phase polarisation, 9 runs (4 atoms, 384 k-points): 12 to 38 s each on 4 vCPUs, summing to 3.4 min.", "Together these used 54 vCPU-minutes."]}}